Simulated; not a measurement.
{"formula": "Zr2MnGe2", "space_group": "P4/mbm", "property": "optical response and colour of a metal", "method": {"name": "r²SCAN", "program": "dft", "known_error": "In our tests on 21 metals, its reflectance near 633 nm missed the measured one by 4 percentage points in the median, but by 19 to 28 in copper, TiN and AuAl₂, and in an earlier test by 38 in VN."}, "notes": ["The spectrum is that of independent particles, without local fields or spin–orbit coupling. The free electrons' damping isn't calculated, but taken as 0.1 eV. The transitions between bands are smeared by 0.1 eV, and their lifetimes, which would smooth peaks and dips, are left out.", "A reflectance is a flat surface's at normal incidence, and the colour is that of its mirror reflection in daylight. They and ε are means over polarisations. The film is free-standing and has that mean ε, and the sunlight is AM1.5G. The sphere is far smaller than the wavelength, and a value for a range is a mean over photon energy.", "These are the figures of the magnetic order that is given, and can change much with that order. The plasma energy and colour can be far off if the moments are false.", "The lowest plasmon is taken as the first energy at which ε₁ rises through zero with an ε₂ under 2, or under 5 if that zero is sharp. The strongest peak of energy loss can lie far higher. Over 8 eV ε₁ often grazes zero, so the plasmon can be many eV wide, and another zero could have counted. Its energy hasn't been tested against measurement.", "The remaining notes are on the crystal's structure and ground state.", "r²SCAN can give a metal moments that are too large, or that the real one lacks, and can choose the wrong order."], "caution": "The crystal's structure or ground state is in some doubt; see the notes after the results.", "values": {"unscreened_plasma_energy_of_free_electrons_eV": 2.75, "least_unscreened_plasma_energy_over_polarisations_eV": 2.53, "polarisation_of_plasmon_and_onset": "across c", "lowest_plasmon_eV": 17.73, "interband_onset_eV": null, "reflectance_percent": {"450 nm": 44, "550 nm": 46, "633 nm": 48, "650 nm": 48}, "permittivity_at_633_nm": {"ε1": 5.0, "ε2": 17}, "interband_ε2": {"0.5 eV": 44, "0.75 eV": 33, "1 eV": 25, "1.25 eV": 25, "1.5 eV": 23, "2 eV": 17, "3 eV": 14, "5 eV": 11}, "colour_CIELAB": {"L*": 74, "a*": 1, "b*": 3, "C*": 3}, "sunlight_absorbed_by_an_opaque_piece_percent": 49, "daylight_through_a_10_nm_film_percent": 28, "width_of_hyperbolic_range_eV": 0.0, "absorption_of_a_small_sphere_in_water_um2_per_um3": {"400 to 700 nm": 13, "700 to 1350 nm": 5.2}, "mean_interband_ε2_from_800_to_2500_nm": 29}, "structure": {"cell": {"a": 6.765, "c": 3.934}, "sites": [["Zr", "4g", 0.1726, 0.6726, 0], ["Mn", "2b", 0, 0, 0.5], ["Ge", "4h", 0.3679, 0.8679, 0.5]], "relaxed_in": "r²SCAN", "starting_structure": "a calculated one from the Alexandria database"}, "ground_state": {"method": "r²SCAN", "program": "dft", "energy_above_hull_meV_per_atom": 73, "magnetic_order": "ferromagnetic", "kind_of_order_is_decided_in_this_method": false}, "notes_on_the_results": {"notes": ["The free electrons' plasma energy is 2.75 eV (2.9 across c and 2.5 along c). The plasmon is given for light polarised across c, where the crystal conducts best. That polarisation's ε₁ first rises through zero at 0.48 eV, but with an ε₂ of 49 that is too damped to count as a plasmon. The lowest zero that is sharp, or has little loss, is the plasmon at 17.73 eV.", "For light polarised across c, the ε₂ of the transitions between bands is already over 1 at 0.3 eV, the lowest energy that is looked at, so no onset is given. A clear window, in which it stays under 1 just above the plasmon, is looked for only where the plasmon lies under 5 eV.", "The absorption of a small sphere of it in water has no strong, clear peak between 0.5 and 5 eV, but rises to 41 μm² per μm³ by 5 eV. The sphere's plasmon needs ε₁ near −3.5 and a small ε₂.", "From 0.50 eV to 0.90 eV, ε₁ is negative for one polarisation and positive for another, and that is the widest of several such stretches. But to count as hyperbolic it has to be larger in size than ε₂ in both, and no such range is 0.05 eV wide. Within that stretch it comes nearest at 0.68 eV, where ε is 6.7 + 40i across c and −6.3 + 39i along c.", "The remaining notes are on the crystal's structure and ground state.", "The magnetic order is undecided, since the lowest states are too close to rank with confidence."]}, "run_times": {"this_property": ["r²SCAN single point with independent-particle optics (10 atoms, 504 k-points, 252-point k-mesh for the optics, 155 bands, k·p interpolation between the k-points, spin-polarised): 75 s on 16 vCPUs (Intel Xeon)."]}}